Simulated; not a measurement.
{"formula": "CuS", "space_group": "P6_3mc", "property": "relaxed structure and formation energy", "method": {"name": "r²SCAN", "program": "dft", "known_error": "On compounds other than oxides and halides in our tests, it missed measured formation enthalpies by 0.06 eV per atom and volumes by 1.6% on average. Its competing phases and elements may have used any of our builds. Put on one zero, their energies agreed within 0.13 meV per atom in nine of ten, but about one magnetic run in fifty ended in another state."}, "notes": ["A learned potential took the relaxation's first steps, and DFT finished it. No distortion of lower symmetry was looked for, except any that an order of spins or orbitals brings, so the crystal may be unstable against one.", "The hull is built from a list of measured and predicted phases of these elements, in the same method. Most of those were relaxed by a learned potential and then loosely by DFT, which in a few left the potential's cell as it was.", "In our tests the cohesive energies of 22 transition metals missed by 0.4 eV per atom on average, and a compound carries its elements' errors in proportion.", "The states at the Fermi level are averaged over about 0.1 eV.", "The formation energy is relative to fcc Cu and orthorhombic S₈."], "values": {"formation_energy_eV_per_atom": -0.261, "energy_above_hull_meV_per_atom": 32, "cohesive_energy_eV_per_atom": 3.68, "band_gap_eV": 0.0, "states_at_fermi_level_per_eV_per_atom": 0.77, "unenhanced_sommerfeld_coefficient_mJ_per_K2_per_mol_of_atoms": 1.8, "density_g_per_cm3": 4.61, "volume_Å3_per_atom": 17.23, "magnetic_order": "none", "dimensions_of_bonding": 3, "is_polar": true, "nearest_neighbours_Å": {"Cu–S": 2.23}, "neighbours": {"Cu": "4 S (1 at 2.23 and 3 at 2.24 Å) [CuS₄ tetrahedron, angles 106 to 113°]", "S": "4 Cu (1 at 2.23 and 3 at 2.24 Å)"}, "shortest_distances_of_other_pairs_Å": {"Cu–Cu": 3.59}, "lowest_mixture_of_other_formulas": [{"formula": "Cu9S8", "space_group": "R3m", "share_of_atoms": 0.85, "formation_energy_eV_per_atom": -0.272, "structure_is_by_analogy": true}, {"formula": "CuS2", "space_group": "Pnnm", "share_of_atoms": 0.15, "formation_energy_eV_per_atom": -0.187, "structure_is_from": "the Materials Project"}], "energy_above_that_mixture_meV_per_atom": -2}, "measured": ["Measured on CuS (P63/mmc): cohesive energy 670.2 kJ/mol (298.15 K, atomisation enthalpy at 298 K).", "Measured on CuS (P63/mmc): cohesive energy 668 kJ/mol (heats of formation).", "Measured on CuS (P63/mmc): cohesive energy 670.2 kJ/mol (standard enthalpy of atomisation at 298 K).", "Measured on CuS (covellite, P63/mmc): density 4.68 g/cm³ (specific gravity).", "Measured on CuS (covellite, P63/mmc): density 4.602 g/cm³ (calculated from unit cell).", "Measured on CuS (covellite, P63/mmc): density 4.7 g/cm³ (specific gravity of mineral).", "Measured on CuS (covellite, P63/mmc): formation enthalpy -53.1 kJ/mol (298.15 K).", "Measured on CuS (P63/mmc): formation enthalpy -54 kJ/mol (298 K, thermochemical tables).", "Measured on CuS (P63/mmc): formation enthalpy -53.1 kJ/mol (298 K).", "Measured on CuS (P63/mmc): volume 17.01 Å³/atom (diffraction).", "Measured on CuS (P63/mmc): volume 16.97 Å³/atom (diffraction).", "Measured on CuS (P63/mmc): volume 17.04 Å³/atom (diffraction)."], "structure": {"cell": {"a": 3.586, "c": 6.185}, "sites": [["Cu", "2b", "1/3", "2/3", 0], ["S", "2b", "1/3", "2/3", 0.3607]], "relaxed_in": "r²SCAN", "before_relaxation": {"source": "a calculated one from the Alexandria database", "space_group": "P6_3mc", "cell": {"a": 3.638, "c": 6.188}, "sites": [["Cu", "2b", "1/3", "2/3", 0], ["S", "2b", "1/3", "2/3", 0.364]]}}, "notes_on_the_results": {"notes": ["Through its 4 S, Cu shares corners with 12 Cu (Cu–S–Cu 106 to 113°).", "The crystal lies 32 meV per atom above another structure of this formula, one from our own calculations in space group R-3m. That structure has a formation energy of −0.293 eV per atom and 17.0 Å³ per atom, and is listed with 12 atoms in its primitive cell. On its own mesh of k-points, that structure's gap is zero in r²SCAN.", "Another structure of this formula, a measured one (COD 9009723) in space group P6_3/mmc, lies 24 meV per atom below the crystal.", "No lower state came from starting with parallel or opposed spins."]}, "run_times": {"relaxation_and_ground_state": ["The learned potential PET-MAD, first guess at the structure, which DFT may not use (4 atoms): 8 s on 4 vCPUs (AMD EPYC).", "r²SCAN single point, 9 runs: from 10 s (4 atoms, 196 k-points, spin-polarised) to 32 s (8 atoms, 300 k-points, spin-polarised, light settings) on 4 vCPUs (Intel Xeon), summing to 2.9 min.", "r²SCAN single point (8 atoms, 300 k-points, spin-polarised, light settings): 8 s on 16 vCPUs (Intel Xeon).", "r²SCAN relaxation (4 atoms, 600 k-points, 5 steps): 14 s on 4 vCPUs (Intel Xeon).", "r²SCAN relaxation (4 atoms, 3,971 k-points, 6 steps): 16 s on 16 vCPUs (Intel Xeon).", "r²SCAN single point with band energies (4 atoms, 847 k-points, bands at 236 k-points): 17 s on 4 vCPUs (Intel Xeon).", "Together these used 21 vCPU-minutes."]}}